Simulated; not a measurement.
{"formula": "AgBi2InS5", "space_group": "Cmc2_1", "property": "Seebeck coefficient against doping and temperature", "of": {"carriers": "holes"}, "method": {"name": "Boltzmann equation at a constant relaxation time, on HSE06's bands with spin–orbit coupling, as our own script fitted them to its levels and r²SCAN's", "program": "The DFT code and BoltzTraP2 26.3.1", "known_error": "In our tests on 16 doped crystals with gaps under 1 eV in r²SCAN, it missed 66 measured coefficients by 20 μV/K in the median, and nine in ten by under 70. Our checks add no k-points between the lines that a note describes, so a value can occasionally be off by several times what they show, above all where many bands cross near an edge, as in a supercell."}, "notes": ["Each mass is that of one parabolic band with as many holes and the same conductivity or Seebeck coefficient.", "While one sign of carrier conducts, the coefficient depends on how the relaxation time changes with energy, and not on its length. The second set of values has scattering in proportion to the density of states, which in doped crystals missed measurements by more, nearly always falling short, and sometimes had the wrong sign.", "The highest power factor is sought among the dopings of 10¹⁷ to 10²¹ per cm³ that give the coefficient the carriers' own sign, and leave the Fermi level within 0.5 eV of the gap.", "Doping only moves the Fermi level in the static crystal's bands, which is crude at 10²¹ per cm³. Phonon drag and polarons are left out, and whether the crystal can be so doped or so heated isn't calculated.", "The remaining notes are on the crystal's structure and ground state.", "r²SCAN puts Cu's and Ag's filled d levels too high, so such a compound's gap is typically 0.6 to 1.1 eV too narrow, and can close.", "With spin–orbit coupling a gap in r²SCAN is usually too narrow, so it needn't be nearer the real one than the gap without."], "caution": "Some of these results are doubtful; see the notes after them.", "structure": {"cell": {"a": 3.923, "b": 17.691, "c": 12.714}, "sites": [["Ag", "4a", 0, 0.0124, 0], ["Bi", "4a", 0, 0.347, 0.2778], ["Bi", "4a", 0, 0.4047, 0.7338], ["In", "4a", 0, 0.2937, 0.9828], ["S", "4a", 0, 0.0033, 0.6972], ["S", "4a", 0, 0.1453, 0.924], ["S", "4a", 0, 0.2064, 0.329], ["S", "4a", 0, 0.2192, 0.6136], ["S", "4a", 0, 0.4347, 0.9328]], "relaxed_in": "r²SCAN", "starting_structure": "a calculated one from the Alexandria database"}, "values": {"net_doping_per_cm3": [1e+18, 1e+19, 1e+20, 1e+21], "seebeck_coefficient_microvolt_per_K": {"300 K": [544, 348, 169, 49], "600 K": [644, 446, 253, 82], "900 K": [690, 493, 296, 111]}, "seebeck_coefficient_with_scattering_by_density_of_states_microvolt_per_K": {"300 K": [473, 277, 101, 50], "600 K": [582, 385, 198, 77], "900 K": [645, 448, 256, 94]}, "seebeck_coefficient_by_axis_microvolt_per_K": {"a": {"300 K": [550, 354, 177, 54], "600 K": [652, 455, 262, 87], "900 K": [696, 498, 302, 112]}, "b": {"300 K": [515, 318, 133, 14], "600 K": [597, 399, 206, 46], "900 K": [655, 458, 263, 116]}, "c": {"300 K": [524, 327, 143, -16], "600 K": [597, 399, 203, 12], "900 K": [642, 445, 249, null]}}, "conductivity_over_relaxation_time_1e18_per_ohm_m_s": {"300 K": [0.025, 0.24, 2.2, 14], "600 K": [0.018, 0.18, 1.8, 13], "900 K": [0.015, 0.15, 1.5, 12]}, "conductivity_over_relaxation_time_by_axis_1e18_per_ohm_m_s": {"a": {"300 K": [0.059, 0.58, 5.4, 39], "600 K": [0.047, 0.47, 4.5, 37], "900 K": [0.04, 0.4, 4.0, 33]}, "b": {"300 K": [0.0084, 0.082, 0.67, 2.1], "600 K": [0.0046, 0.045, 0.4, 1.8], "900 K": [0.0031, 0.031, 0.29, 1.8]}, "c": {"300 K": [0.0071, 0.07, 0.59, 1.7], "600 K": [0.0041, 0.04, 0.36, 1.4], "900 K": [0.0027, 0.027, 0.25, 1.3]}}, "undoped_seebeck_coefficient_microvolt_per_K": {"900 K": -245}, "undoped_seebeck_coefficient_with_scattering_by_density_of_states_microvolt_per_K": {"900 K": -498}, "undoped_seebeck_coefficient_by_axis_microvolt_per_K": {"a": {"900 K": -182}, "b": {"900 K": -364}, "c": {"900 K": -606}}, "undoped_conductivity_over_relaxation_time_1e18_per_ohm_m_s": {"900 K": 0.00057}, "undoped_conductivity_over_relaxation_time_by_axis_1e18_per_ohm_m_s": {"a": {"900 K": 0.0014}, "b": {"900 K": 0.00013}, "c": {"900 K": 0.0002}}, "undoped_carriers_of_each_sign_per_cm3": {"900 K": 1.4e+16}, "fermi_level_below_the_valence_band_top_eV": {"300 K": [-0.1, -0.04, 0.04, 0.17], "600 K": [-0.26, -0.14, -0.02, 0.17], "900 K": [-0.45, -0.27, -0.09, 0.15]}, "conductivity_mass_in_electron_masses": {"300 K": [1.1, 1.2, 1.3, 2.0], "600 K": [1.5, 1.5, 1.6, 2.1], "900 K": [1.8, 1.8, 1.9, 2.3]}, "seebeck_mass_in_electron_masses": {"300 K": [1.5, 1.5, 1.6, 1.6], "600 K": [1.6, 1.6, 1.6, 1.4], "900 K": [1.5, 1.5, 1.5, 1.4]}, "highest_power_factor_over_relaxation_time_1e10_W_per_m_K2_s": {"300 K": 6.5, "600 K": 14, "900 K": 18}, "doping_at_that_power_factor_per_cm3": {"300 K": 2e+20, "600 K": 3e+20, "900 K": 4e+20}, "seebeck_coefficient_at_that_power_factor_microvolt_per_K": {"300 K": 138, "600 K": 167, "900 K": 177}, "gap_of_these_bands_eV": 1.51}, "ground_state": {"method": "r²SCAN", "program": "dft", "energy_above_hull_meV_per_atom": 46, "magnetic_order": "none"}, "notes_on_the_results": {"notes": ["The bands are r²SCAN's, corrected by a fit to HSE06's own levels at 36 k-points. Near the edges the fit misses a point that is left out of it by about 3 meV, on average.", "The bands have a gap of 1.51 eV, against a gap of 0.97 eV in r²SCAN with spin–orbit coupling.", "The sums count the calculated bands' states within 1.2 eV of the band edges, with BoltzTraP2's limit on the Fermi function's argument (fd._FD_XMAX) set to 60. For the second set, our script finds the mean squared velocity at each energy in bins of 0.005 meV, on up to eight randomly shifted k-meshes.", "BoltzTraP2 interpolated the bands from 245 k-points that symmetry leaves distinct, and misses further points near the edges by about 2 meV. The crystal's lattice planes lie up to 12.7 Å apart, so each k-point near a band edge was put on a line of 12 across the zone, at right angles to those planes. As a check, the sums were repeated with lines of half as many, and with a Fourier series that is smoother from one line to the next, each time with other random shifts. That changes the given tables of Seebeck coefficients and conductivities by 4% or less, with a coefficient's size taken as at least 86 μV/K and at most 500. Any that it changes by over 5%, or doesn't give, is null, as is an axis's coefficient wherever its conductivity is. So is any mass or power factor that rests on one, or itself changes by over 10%, or whose best doping isn't settled.", "The undoped values hang on the gap, and the coefficient above all on the assumption that electrons and holes have the same relaxation time. At 900 K they hold only for a perfect crystal, since a real one's defects can outnumber so few carriers. At 300 and 600 K so few carriers cross the gap that they aren't given.", "The values without an axis are for grains of all orientations side by side. It can conduct under 5% as well along b and along c as it does at best, so the coefficient there is of little use."]}, "run_times": {"this_property": ["r²SCAN+SOC single point with band energies, 4 runs (18 atoms, 24 k-points): from 20 s (bands at 6 k-points) to 48 s (bands at 65 k-points) on 16 vCPUs, summing to 2.5 min.", "Gaussian-process model of a hybrid's correction to the bands, 3 runs: 2 s each on 4 vCPUs (AMD EPYC), summing to 6 s.", "HSE06+SOC single point with band energies, 3 runs (18 atoms, 10 k-points, light settings): from 95 s (bands at 9 k-points) to 1.7 min (bands at 12 k-points) on 32 vCPUs (AMD EPYC), summing to 5.0 min.", "r²SCAN+SOC single point with band energies, 2 runs (18 atoms, 24 k-points): 1.8 min (bands at 65 k-points) and 2.0 min (bands at 64 k-points) on 16 vCPUs (Intel Xeon).", "BoltzTraP2, band interpolation and Boltzmann transport, 3 runs (18 atoms, 30 bands): from 22 s (245 irreducible k-points) to 25 s (191 irreducible k-points) on 4 vCPUs (AMD EPYC), summing to 69 s.", "Together these used 4.4 vCPU-hours."]}}